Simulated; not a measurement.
{"formula": "BaAu2(SO4)4", "space_group": "C2/m", "property": "electronic permittivity and Born charges", "method": {"name": "HSE06 perturbation theory, with the ions held, on the structure from r²SCAN", "program": "dft", "known_error": "In our tests of HSE06 on 19 crystals without moments, the electronic permittivity was typically 2% from the measured one, and at worst 35% too low."}, "notes": ["The indices and the reflectance, at normal incidence, hold well below the gap and above the vibrations, and the polarisability is by Clausius and Mossotti's relation. A single permittivity is a mean over directions, and the single index and the reflectance follow from the mean electronic permittivity. The principal indices are listed lowest first, and the birefringence is their spread.", "Tensors have x along a and y in the plane of a and b, and a Born tensor is that of the atom at its site's listed position, with a row for each direction of the field. An element's sites are numbered in the structure's order.", "The structure's stability wasn't tested in HSE06.", "The values leave out spin–orbit coupling.", "The remaining notes are on the crystal's structure and ground state.", "In our tests on compounds of Rh, Ir, Pd, Pt or Au with oxygen or a halogen, the gap in r²SCAN was typically 30 to 50% narrower than HSE06's, which may itself be too wide."], "values": {"electronic_permittivity": 2.75, "refractive_index": 1.66, "principal_refractive_indices": [1.466, 1.657, 1.834], "birefringence": 0.368, "reflectance_below_the_gap": 0.061, "electronic_polarisability_Å3_per_formula_unit": 33.4, "electronic_permittivity_tensor": [[2.23, 0, 0.21], [0, 3.36, 0], [0.21, 0, 2.66]], "born_charges_e": [{"site": "Ba", "mean": 3.24, "tensor": [[2.91, 0, 0.46], [0, 2.96, 0], [-0.46, 0, 3.86]]}, {"site": "Au1", "mean": 2.26, "tensor": [[1.52, 0, 0.67], [0, 3.83, 0], [1.0, 0, 1.42]]}, {"site": "Au2", "mean": 2.23, "tensor": [[0.72, 0, 0.01], [0, 3.83, 0], [-0.12, 0, 2.12]]}, {"site": "S", "mean": 3.68, "tensor": [[2.67, 0.58, 0.36], [-2.16, 4.74, 0.78], [0.56, -0.2, 3.65]]}, {"site": "O1", "mean": -1.35, "tensor": [[-0.83, 0.22, -0.21], [1.23, -2.16, 0.98], [-0.59, 0.79, -1.06]]}, {"site": "O2", "mean": -1.45, "tensor": [[-1.01, -0.41, 0.31], [-0.07, -1.55, 0.48], [0.44, 0.69, -1.78]]}, {"site": "O3", "mean": -1.36, "tensor": [[-0.6, -0.34, -0.21], [0.24, -2.15, -1.51], [0.06, -0.76, -1.34]]}, {"site": "O4", "mean": -1.45, "tensor": [[-1.51, -0.7, -0.54], [-0.26, -1.54, -0.51], [-0.58, -0.45, -1.31]]}]}, "structure": {"cell": {"a": 9.74, "b": 9.14, "c": 9.209, "beta": 112.21}, "sites": [["Ba", "2a", 0, 0, 0], ["Au", "2c", 0, 0, 0.5], ["Au", "2d", 0, 0.5, 0.5], ["S", "8j", 0.1579, 0.2494, 0.7262], ["O", "8j", 0.0208, 0.3483, 0.6634], ["O", "8j", 0.1369, 0.1637, 0.8474], ["O", "8j", 0.1583, 0.1515, 0.5909], ["O", "8j", 0.2077, 0.1662, 0.23]], "relaxed_in": "r²SCAN", "starting_structure": "a calculated one from the Materials Project"}, "ground_state": {"method": "r²SCAN", "program": "dft", "energy_above_hull_meV_per_atom": 0, "magnetic_order": "none"}, "run_times": {"this_property": ["HSE06 single point (23 atoms, 12 k-points): 20 s on 16 vCPUs (AMD EPYC).", "HSE06 DFPT permittivity and Born charges with their ground state (23 atoms, 12 k-points): 7.0 min on 16 vCPUs (AMD EPYC).", "Together these used 1.9 vCPU-hours."]}}